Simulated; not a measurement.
{"material": "amorphous Tb₀.₇Hf₀.₃O₁N₀.₄₃ on 4H-SiC", "family": "amorphous insulators on GaN and silicon carbide", "design": {"channel": "4H-SiC", "host": "Tb", "guest": "Hf", "share": 0.3, "nitrogen": 0.3}, "what": "one cell of amorphous Tb₀.₇Hf₀.₃O₁N₀.₄₃", "formula": "Hf12Tb28N18O39", "method": "Quenched from the melt with the learned potential PET-MAD, which also gave the vibrations, and relaxed with its cell in r²SCAN (our DFT code). The gap with vibrations is from one snapshot, so its difference from the gap at rest is noisy. A gap is at Γ. It passes over one filled level for every 20 anions, and up to as many empty ones that are spread over fewer than ten atoms. The optical permittivity is from r²SCAN in VASP.", "check_against_measurements": {"summary": "Barriers for holes were compared with 18 photoemission values from three groups, mostly of simple oxides on GaN. A change of insulator within one group's values was 0.63 eV off, against 1.03 eV for predicting no change, but among the metal oxides alone it was hardly better than predicting no change. Barriers for electrons failed the same check (1.6 eV off, no better than no change), and oxynitrides, the interface's own dipole and the other properties are unchecked.", "properties": {"barrier for holes": {"bar": "missed, with an error in a change of 0.63 eV, where 0.5 was allowed and predicting no change gives 1.03", "least_change_taken_as_resolved": "0.65 eV"}}, "failed": {"barrier for electrons": "an error in a change of 1.63 eV, against a bar of 0.50 and 1.60 for predicting no change"}}, "known_limit": "Against 12 measured cases on GaN and SiC, ten of this method's conduction edges were within about 0.8 eV, as often high as low. MgO's was about 3 eV too low, and that of an oxide of Al and Ti 1.5 eV too high. So a change in the barrier for electrons between insulators was no better than predicting none. Where our DFT code holds a lanthanide's 4f shell in the core, it uses pslibrary's PAW files with an added f projector. That projector was set by agreement with VASP, so a repeat in VASP isn't wholly independent.", "caveats": ["The learned potential treated Tb as Y. DFT has Tb with its 4f shell in the core, so the edges leave out any 4f levels.", "By our own rule, a cell is partly crystallised if its cations' strongest Bragg peak is over half a perfect crystal's. Glassy ones have 0.15 to 0.4 of it, and some lie between.", "The hybrid's gaps of these glasses can miss those of real films by about 2 eV either way. Silica's is 9.9 eV against a measured 8.9 (Afanas'ev and Stesmans, 2000), and MgO's barriers on GaN are 2.3 eV for holes and 0.1 for electrons, against a measured 1.2 and 2.8 (Supardan and colleagues, 2019)."], "quench_ps": 14.1, "partly_crystallised": false, "density_g_cm3": 8.336, "optical_permittivity_zz": 4.79, "gap_ev": {"r2scan": 2.953, "hse06": 3.698, "dielectric_dependent_pbe0": 4.109, "dielectric_dependent_pbe0_with_vibrations": 3.764}, "cations": {"Hf": {"anions_around": 5.5, "median_bond_angstrom": 2.106}, "Tb": {"anions_around": 5.893, "median_bond_angstrom": 2.327}}, "largest_force_left_ev_angstrom": 0.028, "structure_from_learned_potential": {"lattice_angstrom": [[11.364, 0.0, 0.0], [0.0, 11.364, 0.0], [0.0, 0.0, 11.364]], "sites_fractional": [["O", 0.3837, 0.9923, 0.4683], ["N", 0.6421, 0.5447, 0.616], ["O", 0.2194, 0.3997, 0.993], ["N", 0.5292, 0.6959, 0.1951], ["Hf", 0.183, 0.7778, 0.239], ["Tb", 0.9831, 0.3333, 0.3372], ["O", 0.5993, 0.1566, 0.3933], ["Hf", 0.1718, 0.5619, 0.4045], ["Tb", 0.3586, 0.5321, 0.9334], ["O", 0.8597, 0.011, 0.475], ["O", 0.0167, 0.6473, 0.9948], ["Hf", 0.6809, 0.757, 0.2805], ["N", 0.8407, 0.3815, 0.4702], ["O", 0.0689, 0.8456, 0.8382], ["O", 0.2919, 0.703, 0.362], ["Hf", 0.7292, 0.5352, 0.7652], ["Tb", 0.6283, 0.5815, 0.0552], ["O", 0.511, 0.2114, 0.1472], ["Tb", 0.9699, 0.0289, 0.6492], ["Tb", 0.2222, 0.5287, 0.6723], ["N", 0.0776, 0.9057, 0.3189], ["O", 0.3237, 0.9038, 0.2152], ["Tb", 0.4746, 0.0477, 0.2881], ["N", 0.3227, 0.5033, 0.4943], ["Tb", 0.1982, 0.0369, 0.1339], ["Tb", 0.979, 0.0043, 0.9442], ["Tb", 0.476, 0.8082, 0.7988], ["N", 0.8985, 0.4977, 0.7275], ["Hf", 0.878, 0.2513, 0.0846], ["O", 0.5768, 0.8608, 0.3992], ["O", 0.2747, 0.1542, 0.0041], ["Tb", 0.225, 0.9286, 0.7364], ["Tb", 0.1902, 0.0234, 0.425], ["Hf", 0.7276, 0.5294, 0.4629], ["Tb", 0.9178, 0.0228, 0.2835], ["Tb", 0.921, 0.7505, 0.1293], ["Tb", 0.4857, 0.104, 0.6037], ["N", 0.0639, 0.645, 0.2739], ["Tb", 0.6433, 0.3055, 0.2678], ["N", 0.4659, 0.4461, 0.0872], ["O", 0.7846, 0.1018, 0.0213], ["Tb", 0.9802, 0.6702, 0.7994], ["Tb", 0.326, 0.3017, 0.1333], ["Hf", 0.7542, 0.8568, 0.8082], ["Tb", 0.408, 0.8008, 0.4828], ["N", 0.2713, 0.6768, 0.0969], ["O", 0.2955, 0.1512, 0.2758], ["O", 0.0133, 0.1014, 0.1211], ["O", 0.7791, 0.6829, 0.8454], ["O", 0.8375, 0.2067, 0.277], ["O", 0.1016, 0.6444, 0.5571], ["N", 0.2346, 0.4303, 0.2711], ["N", 0.325, 0.8725, 0.9378], ["O", 0.3491, 0.7821, 0.6582], ["N", 0.5662, 0.2037, 0.8699], ["Tb", 0.0041, 0.7887, 0.485], ["Hf", 0.964, 0.3755, 0.6194], ["O", 0.4024, 0.0132, 0.7487], ["O", 0.6344, 0.4607, 0.8911], ["Tb", 0.4504, 0.0609, 0.9321], ["O", 0.0945, 0.8701, 0.0813], ["N", 0.7817, 0.8945, 0.2153], ["N", 0.5853, 0.4671, 0.3704], ["O", 0.9914, 0.3706, 0.1499], ["Tb", 0.1145, 0.5154, 0.1162], ["Tb", 0.2547, 0.3057, 0.4321], ["O", 0.3985, 0.2604, 0.5522], ["O", 0.6278, 0.8291, 0.6785], ["O", 0.3877, 0.4822, 0.752], ["O", 0.4913, 0.6821, 0.9486], ["O", 0.8934, 0.2163, 0.6538], ["O", 0.0839, 0.185, 0.4147], ["O", 0.8437, 0.8624, 0.9797], ["N", 0.7292, 0.3491, 0.0916], ["O", 0.1024, 0.0791, 0.8019], ["O", 0.9444, 0.2374, 0.9196], ["Hf", 0.4221, 0.7971, 0.0884], ["Tb", 0.7506, 0.1729, 0.8096], ["O", 0.849, 0.0097, 0.7989], ["O", 0.6726, 0.1126, 0.6379], ["N", 0.6156, 0.9192, 0.9017], ["Tb", 0.4236, 0.5459, 0.2745], ["O", 0.8825, 0.8259, 0.6524], ["Tb", 0.7286, 0.8645, 0.5253], ["Hf", 0.1813, 0.7641, 0.9598], ["Tb", 0.7694, 0.1851, 0.4925], ["Hf", 0.5798, 0.3217, 0.001], ["N", 0.7818, 0.7023, 0.423], ["O", 0.1238, 0.3616, 0.7132], ["N", 0.1174, 0.9312, 0.5742], ["O", 0.5273, 0.96, 0.1179], ["Hf", 0.702, 0.9563, 0.0589], ["O", 0.7691, 0.6482, 0.1616], ["O", 0.0882, 0.4167, 0.4833], ["Tb", 0.1319, 0.259, 0.8745], ["Tb", 0.4784, 0.4365, 0.5843], ["O", 0.1924, 0.6303, 0.8361]]}, "structure_after_r2scan": {"lattice_angstrom": [[11.336, -0.189, -0.006], [-0.189, 11.339, 0.072], [-0.006, 0.072, 11.577]], "sites_fractional": [["O", 0.3885, 0.9788, 0.4576], ["N", 0.6366, 0.5484, 0.6126], ["O", 0.214, 0.3978, 0.9955], ["N", 0.5392, 0.7081, 0.1753], ["Hf", 0.1904, 0.7777, 0.2335], ["Tb", 0.9822, 0.3299, 0.336], ["O", 0.598, 0.155, 0.4024], ["Hf", 0.1794, 0.5584, 0.3975], ["Tb", 0.3523, 0.5329, 0.9338], ["O", 0.8494, 0.0037, 0.4841], ["O", 0.0112, 0.6477, 0.9989], ["Hf", 0.6863, 0.7357, 0.2818], ["N", 0.8371, 0.3787, 0.4662], ["O", 0.0659, 0.8496, 0.8418], ["O", 0.2994, 0.7029, 0.3512], ["Hf", 0.7233, 0.5318, 0.7597], ["Tb", 0.6349, 0.596, 0.0331], ["O", 0.5117, 0.2293, 0.1698], ["Tb", 0.9648, 0.0209, 0.6522], ["Tb", 0.2312, 0.5642, 0.6699], ["N", 0.0803, 0.9014, 0.3177], ["O", 0.3258, 0.9083, 0.2025], ["Tb", 0.4692, 0.0602, 0.2802], ["N", 0.3292, 0.509, 0.4961], ["Tb", 0.1944, 0.0418, 0.1376], ["Tb", 0.9747, 0.0076, 0.9457], ["Tb", 0.4666, 0.8063, 0.7934], ["N", 0.8908, 0.503, 0.7178], ["Hf", 0.8796, 0.2437, 0.0891], ["O", 0.5817, 0.8125, 0.4117], ["O", 0.2799, 0.1541, 0.0056], ["Tb", 0.22, 0.9322, 0.7363], ["Tb", 0.1914, 0.0191, 0.4259], ["Hf", 0.7355, 0.5304, 0.4679], ["Tb", 0.9153, 0.0201, 0.2925], ["Tb", 0.9247, 0.752, 0.1357], ["Tb", 0.4881, 0.1004, 0.5876], ["N", 0.0702, 0.641, 0.2708], ["Tb", 0.6582, 0.3153, 0.2765], ["N", 0.467, 0.454, 0.0807], ["O", 0.789, 0.0915, 0.0257], ["Tb", 0.9699, 0.6735, 0.8094], ["Tb", 0.3254, 0.307, 0.1335], ["Hf", 0.7455, 0.8564, 0.8178], ["Tb", 0.4067, 0.7858, 0.4857], ["N", 0.2729, 0.6806, 0.0931], ["O", 0.2939, 0.1537, 0.2778], ["O", 0.0078, 0.0957, 0.1256], ["O", 0.7624, 0.6763, 0.8507], ["O", 0.8366, 0.2013, 0.2775], ["O", 0.1052, 0.6389, 0.5404], ["N", 0.2401, 0.4304, 0.2698], ["N", 0.3244, 0.8729, 0.9288], ["O", 0.3326, 0.7607, 0.6593], ["N", 0.5785, 0.1969, 0.8969], ["Tb", 0.0027, 0.778, 0.4752], ["Hf", 0.9681, 0.3842, 0.6165], ["O", 0.4069, 0.0096, 0.7404], ["O", 0.6411, 0.4499, 0.8897], ["Tb", 0.4454, 0.0598, 0.9275], ["O", 0.098, 0.8709, 0.0811], ["N", 0.7785, 0.8857, 0.2197], ["N", 0.6076, 0.4971, 0.3487], ["O", 0.9951, 0.3639, 0.151], ["Tb", 0.1121, 0.5159, 0.1147], ["Tb", 0.252, 0.3039, 0.4283], ["O", 0.3881, 0.2516, 0.5525], ["O", 0.6233, 0.8493, 0.6844], ["O", 0.3848, 0.4861, 0.7542], ["O", 0.4835, 0.682, 0.9408], ["O", 0.9065, 0.2197, 0.6519], ["O", 0.0783, 0.1757, 0.4051], ["O", 0.8418, 0.8585, 0.9815], ["N", 0.7361, 0.3433, 0.097], ["O", 0.1026, 0.0828, 0.7984], ["O", 0.9455, 0.2353, 0.9229], ["Hf", 0.4287, 0.8062, 0.0755], ["Tb", 0.7557, 0.1877, 0.8166], ["O", 0.8368, 0.0146, 0.8018], ["O", 0.6606, 0.1643, 0.6491], ["N", 0.6067, 0.8968, 0.9183], ["Tb", 0.4338, 0.5552, 0.2595], ["O", 0.8777, 0.8183, 0.6686], ["Tb", 0.732, 0.8423, 0.5315], ["Hf", 0.1795, 0.7673, 0.9602], ["Tb", 0.7706, 0.1851, 0.5006], ["Hf", 0.5837, 0.3223, 0.0142], ["N", 0.8065, 0.6967, 0.4244], ["O", 0.1206, 0.3834, 0.7136], ["N", 0.1134, 0.929, 0.5749], ["O", 0.5252, 0.9782, 0.1135], ["Hf", 0.6984, 0.9487, 0.0669], ["O", 0.7726, 0.6406, 0.1585], ["O", 0.09, 0.4111, 0.4767], ["Tb", 0.1296, 0.268, 0.8654], ["Tb", 0.4697, 0.4308, 0.5974], ["O", 0.1839, 0.6336, 0.8419]]}, "run_times": ["r²SCAN and HSE06 on the channel's crystal in our DFT code (8 atoms): 8 s on 16 vCPUs (Intel Xeon).", "melt, quench and vibrations of the glass with PET-MAD, 6 runs (97 atoms): 1,606 to 2,038 s each on 4 vCPUs (AMD EPYC).", "r²SCAN relaxation of the glass in our DFT code, 6 runs (97 atoms): 397 to 690 s each on 16 vCPUs (AMD EPYC, Intel Xeon).", "levels of the glass in our DFT code, once with HSE06 and twice with dielectric-dependent PBE0, 6 runs (97 atoms): 275 to 906 s each on 16 vCPUs (AMD EPYC, Intel Xeon).", "melt and quench of the insulator on the channel with PET-MAD, 10 runs (276 atoms): 806 to 1,476 s each on 16 vCPUs (AMD EPYC, Intel Xeon).", "r²SCAN relaxation of the stack in our DFT code, 10 runs (372 atoms): 258 to 613 s each on 16 vCPUs (AMD EPYC, Intel Xeon)."]}